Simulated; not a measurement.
{"formula": "Sc2GeTe4", "space_group": "C2/m", "property": "effective masses", "method": {"name": "r²SCAN+rVV10 without spin–orbit coupling or phonons, as the bare bands' conductivity masses, averaged over each edge's carriers at 300 K", "program": "The DFT code and BoltzTraP2 26.3.1", "known_error": "In our tests against HSE06 with spin–orbit coupling, r²SCAN's mean masses were 8% off for the electrons of 12 semiconductors and 13% off for the holes of nine, which were mostly too light."}, "notes": ["A carrier's mass is the harmonic mean over directions.", "The distance to the next band is the least at one k-point, among the states within 0.1 eV of the edge.", "Spin–orbit coupling on its heavy atoms can change the masses markedly.", "Coordinates of k are in the reciprocal axes of the conventional cell.", "The remaining notes are on the crystal's structure and ground state.", "With spin–orbit coupling a gap in r²SCAN+rVV10 is usually too narrow, so it needn't be nearer the real one than the gap without."], "caution": "The crystal's structure or ground state is in some doubt; see the notes after the results.", "values": {"electron_mass_mₑ": 0.35, "electron_masses_by_direction_mₑ": {"at 3° from a": 0.23, "along b": 0.43, "at 3° from the normal to the ab plane": 0.54}, "electron_density_of_states_mass_mₑ": 0.81, "effective_density_of_conduction_states_at_300_K_per_cm3": 1.8e+19, "conduction_bottom_at": "zone-boundary point k = (0.5, 0.5, −0.5)", "distance_to_the_next_conduction_band_eV": 0.43, "hole_mass_mₑ": 0.55, "hole_masses_by_direction_mₑ": {"at 10° from c": 0.32, "along b": 0.67, "at 10° from the normal to the bc plane": 1.2}, "hole_density_of_states_mass_mₑ": 0.95, "effective_density_of_valence_states_at_300_K_per_cm3": 2.3e+19, "valence_top_at": "near k = (1, 0.04, 0)", "distance_to_the_next_valence_band_eV": 0.18}, "structure": {"cell": {"a": 15.413, "b": 4.14, "c": 7.206, "beta": 116.28}, "sites": [["Sc", "4i", 0.2593, 0, 0.278], ["Ge", "2a", 0, 0, 0], ["Te", "4i", 0.121, 0, 0.4558], ["Te", "4i", 0.3653, 0, 0.0246]], "relaxed_in": "r²SCAN+rVV10", "starting_structure": "a calculated one from the Alexandria database"}, "ground_state": {"method": "r²SCAN+rVV10", "program": "dft", "energy_above_hull_meV_per_atom": 52, "magnetic_order": "none"}, "notes_on_the_results": {"notes": ["The remaining notes are on the crystal's structure and ground state.", "In r²SCAN+rVV10, a gap as narrow as this crystal's is often half the real one, or less."]}, "run_times": {"this_property": ["r²SCAN+rVV10 single point with band energies, 5 runs (7 atoms, 135 k-points): from 5 s (bands at 72 k-points) to 14 s (bands at 320 k-points) on 16 vCPUs (AMD EPYC), summing to 52 s.", "r²SCAN+rVV10 single point with band energies, 2 runs (7 atoms, 135 k-points): 10 s (bands at 1 k-point) and 37 s (bands at 7 k-points) on 4 vCPUs.", "BoltzTraP2, band interpolation and Boltzmann transport (7 atoms, 5 bands, 584 irreducible k-points): 29 s on 4 vCPUs (AMD EPYC).", "Together these used 19 vCPU-minutes."]}}